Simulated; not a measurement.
{"formula": "LaMnAgGe2", "space_group": "I-4m2", "property": "optical response and colour of a metal", "method": {"name": "r²SCAN", "program": "dft", "known_error": "In our tests on 21 metals, its reflectance near 633 nm missed the measured one by 4 percentage points in the median, but by 19 to 28 in copper, TiN and AuAl₂, and in an earlier test by 38 in VN."}, "notes": ["The spectrum is that of independent particles, without local fields or spin–orbit coupling. The free electrons' damping isn't calculated, but taken as 0.1 eV. The transitions between bands are smeared by 0.1 eV, and their lifetimes, which would smooth peaks and dips, are left out.", "A reflectance is a flat surface's at normal incidence, and the colour is that of its mirror reflection in daylight. They and ε are means over polarisations. The film is free-standing and has that mean ε, and the sunlight is AM1.5G. The sphere is far smaller than the wavelength, and a value for a range is a mean over photon energy.", "r²SCAN puts the filled d bands of Ag too high, so any transitions from them begin too low, in a true metal by some tenths of an eV. These are the figures of the magnetic order that is given, and can change much with that order. The plasma energy and colour can be far off if the moments are false. r²SCAN misplaces the f levels of La, so the transitions from or to them are unreliable.", "The lowest plasmon is taken as the first energy at which ε₁ rises through zero with an ε₂ under 2, or under 5 if that zero is sharp. The strongest peak of energy loss can lie far higher. Over 8 eV ε₁ often grazes zero, so the plasmon can be many eV wide, and another zero could have counted. Its energy hasn't been tested against measurement.", "The remaining notes are on the crystal's structure and ground state.", "r²SCAN can give a metal moments that are too large, or that the real one lacks, and can choose the wrong order."], "structure": {"cell": {"a": 4.322, "c": 10.936}, "sites": [["La", "2a", 0, 0, 0], ["Mn", "2c", 0, 0.5, 0.25], ["Ag", "2d", 0, 0.5, 0.75], ["Ge", "4e", 0, 0, 0.3847]], "relaxed_in": "r²SCAN", "starting_structure": "a calculated one from the Open Quantum Materials Database"}, "values": {"unscreened_plasma_energy_of_free_electrons_eV": 3.4, "least_unscreened_plasma_energy_over_polarisations_eV": 3.34, "polarisation_of_plasmon_and_onset": "none, as they are those of the mean ε", "lowest_plasmon_eV": 13.94, "interband_onset_eV": 0.31, "reflectance_percent": {"450 nm": 49, "550 nm": 48, "633 nm": 46, "650 nm": 46}, "permittivity_at_633_nm": {"ε1": 6.3, "ε2": 17}, "interband_ε2": {"0.5 eV": 12, "0.75 eV": 30, "1 eV": 32, "1.25 eV": 20, "1.5 eV": 17, "2 eV": 17, "3 eV": 14, "5 eV": 8.3}, "colour_CIELAB": {"L*": 75, "a*": -1, "b*": -2, "C*": 2}, "sunlight_absorbed_by_an_opaque_piece_percent": 50, "daylight_through_a_10_nm_film_percent": 25, "width_of_hyperbolic_range_eV": 0.0, "absorption_of_a_small_sphere_in_water_um2_per_um3": {"400 to 700 nm": 13, "700 to 1350 nm": 6.0}, "mean_interband_ε2_from_800_to_2500_nm": 24}, "ground_state": {"method": "r²SCAN", "program": "dft", "energy_above_hull_meV_per_atom": 26, "magnetic_order": "ferromagnetic"}, "notes_on_the_results": {"notes": ["The free electrons' plasma energy is 3.40 eV (3.3 across c and 3.5 along c). The mean ε₁ first rises through zero at 0.49 eV, but with an ε₂ of 21 that is too damped to count as a plasmon. The lowest zero that is sharp, or has little loss, is the plasmon at 13.94 eV.", "Up to 8 eV, the mean ε₂ of the transitions between bands has a local peak of 34 at 0.9 eV. It first reaches 1 at 0.31 eV. A clear window, in which it stays under 1 just above the plasmon, is looked for only where the plasmon lies under 5 eV.", "At 633 nm, by axis, ε is 7.4 + 14i across c and 4.0 + 25i along c. Depending on the polarisation, it reflects 42% across c and 55% along c, a contrast of 12 points by the unrounded values.", "The absorption of a small sphere of it in water has no strong, clear peak between 0.5 and 5 eV, but rises to 61 μm² per μm³ by 5 eV. The sphere's plasmon needs ε₁ near −3.5 and a small ε₂.", "From 2.16 eV to 4.24 eV, ε₁ is negative for one polarisation and positive for another, and that is the widest of several such stretches. But to count as hyperbolic it has to be larger in size than ε₂ in both, and no such range is 0.05 eV wide. Within that stretch it comes nearest at 2.79 eV, where ε is 4.0 + 16i across c and −3.8 + 16i along c."]}, "run_times": {"this_property": ["r²SCAN single point with independent-particle optics (5 atoms, 864 k-points, 86 bands, k·p interpolation between the k-points, spin-polarised): 94 s on 4 vCPUs (AMD EPYC)."]}}